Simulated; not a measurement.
{"film": "W", "face": "W(110)", "precursor": "WOF4", "co_reactants": ["AlH3(N(CH3)3)"], "about": "A calculated cycle of thermal atomic layer deposition (ALD), in growth on one face of the film itself, so it says nothing of nucleation on another material. Its values are calculated, and use a measurement only where they say so. The precursor and the process may never have been tried, and volatility wasn't calculated. * marks an adsorbed species, (g) a gas and (s) a solid. Formulas show which atoms are joined, and no multiple bonds.", "caveat": "In rev-vdW-DF2's tests of this slab with Cl, CO and an adatom, a finer k-mesh than the energies' moved an energy of adsorption by up to 0.04 eV (2.1%), a wider cell (where the site was the same) by 0.010 eV (0.5%), and more held layers by 0.02 eV (0.8%), where the percentages are of those energies' mean size.", "series": ["Thermal ALD on W(110) with AlH3(N(CH3)3), in which the metal's precursor changes", "Thermal ALD on W(110) from WOF4, in which the co-reactant changes", "Thermal ALD from WOF4 and AlH3(N(CH3)3), in which the film or its face changes"], "conditions": "WOF4 at 10 Pa for 2 s, then AlH3(N(CH3)3) at 100 Pa for 10 s, each followed by 5 s in vacuum.", "method": {"slab": "The slab was cut from the crystal at rev-vdW-DF2's lattice (a = 3.172 Å), and is 6.7 Å thick, with its lowest 50% of atoms held.", "dft": "Plane-wave PAW DFT in our DFT code. Each adsorbed fragment and each step was calculated alone on a slab about 11 to 14 Å wide. Learned potentials proposed poses and paths, and rev-vdW-DF2 gave the structures and the adsorbates' harmonic vibrations. r²SCAN+rVV10, optB88-vdW and RPBE are single points on those. optB88-vdW is close kin to rev-vdW-DF2, so their agreement shows little. RPBE has no dispersion, and can leave a molecule unbound on those structures, which acts as a false barrier to its landing, so its kinetics means little for bulky precursors.", "network": "The steps were listed by rule: the loss of each ligand, the scissions of small fragments, chosen transfers of H and of ligands, and the ways to volatile products. A step outside that list may be faster. A metal complex or silane that any of our cycles doses is taken only in the pose in which it lands, even where a step makes it on the face. Some have a form that is lower by 0.2 to about 2 eV, so such a step can be far too slow. A larger ligand breaks down only by the one or two routes that a rough search with the learned potential PET-MAD found easiest, and takes H in one order. That choice matters: for one Ru precursor, adding other cycles' carbon fragments cut the growth 7 to 600 times, and the precursor's own deposition thousands of times. The co-reactant by itself runs on all this cycle's steps, which depend on the precursor's ligands, so its own deposit, and whether growth counts as self-limited, can differ greatly between cycles on one face.", "rates": "Harmonic transition-state theory, on the adsorbates' own modes less a saddle's lowest, with those under 50 cm⁻¹ raised to that, and ideal gases with their full entropy. There's no tunnelling, and equivalent paths count once. Diffusion and a molecule's landing in its adsorbed state are assumed to have no barrier. An atom joins or leaves a solid, with no barrier, as a bare adatom. On a flat face a lone one usually lies well above the solid, so the last ligand may leave more easily at a real step or island. A metal atom can also do so with one of the face's O, as at a kink, and in a further run with one halogen. Either can give etching, which may or may not be real. Where DFT's layers of a compound film's own elements, or of Al or Zn, gather into islands, atoms also pass straight between those and the solids, which can speed etching as well as growth, though a step's values are a lone adatom's. Other atoms first have to leave theirs.", "simulation": "Our own mean-field rate equations, with 15 sites a nm² and nothing fitted to measurements, ran from the clean face for up to 100 cycles. Residues can go on building up for thousands, so even a growth that isn't marked as still changing may later fall, or stop. By-products never return, one with a metal, Si or B but no C or H leaves no faster than its vapour pressure in that functional allows (where it isn't also a reactant, and the calculated solids and 100 Pa of O2 can make it up; RPBE's is often many powers of ten above the others', and can give false etching), and the face keeps its structure. In a cycle, residues stay on top and block the face, and a solid that their chemical potentials favour is only noted. The precursor was also run by itself, on the steps that all its cycles on this face share, and once more with its metal's carbides, nitrides, oxides and phosphides free to grow and one atomic layer of the film within reach. Any carbon of its own can also become graphite, with no barrier, in a third such run, and in no other. In those three its own O, and its N except on a nitride, are crowded as its other fragments are. No other solid has a surface of its own, so the model can miss the growth of an oxide that ends a real window. The cycles ended sooner only where they repeated exactly, or were very slow to integrate. Any others are marked as still changing if their deposit varied by over 5% plus 0.005 atoms a nm² in the last 30, unless they swing. A swing's mean can depend on the time steps. Bare foreign adatoms that are under 1e-20 a site name no solid, unless the face also holds islands of them, or bare carbon chains.", "crowding": "A fragment's binding weakens as in DFT's layers of it, or of one with the same two or more atoms other than H, and steeply beyond the densest, which a small cell can make too sharp for a large ligand. Any other, and NH3, is raised by the layer's spreading pressure times its van der Waals footprint, and if it's volatile by at most its binding. Any attraction in DFT's layers is left out, unless single atoms gather into islands. A gas with a calculated vapour pressure counts as volatile above 1e-4 Pa, a sharp switch that can itself start or stop the growth. Only this cycle's own layers lend their curves, so another cycle on this face may crowd the same fragment differently. A molecule that may lie on top of the layer takes almost no room, so one that evaporates slowly can pile up past a layer. A metal complex's saddle is raised as its reactants are, and any other by the mean of its two sides. There are no hydrogen bonds between unlike species, so NH3 and H2O are hindered too much. In 5678 of our rev-vdW-DF2 calculations of a fragment or a saddle in a layer of another, made after this rule was chosen, the mean rise was 0.52 eV, and 0.80 eV by this rule, whose mean error was 0.50 eV (77% of the rises' mean size). 40% of those layers were of O, CO, Cl or F, and 75% on pure metals. A full layer can jam, since a step's products need their whole size in it, which can give a false lack of growth. Growth can be very sensitive to those sizes: making one residue 7% smaller cut one cycle's a hundredfold, and giving fragments that differ only in H their own sizes, in place of one, moved some onsets by over 200 K, in several functionals alike. The model also assumes that H crowds only H, that bare metal atoms crowd only each other, that a co-reactant's own O, N, halogen, Si, B, Al or Zn species crowd only each other (but for O beside a halide or oxide precursor), and that all the rest crowd each other. In DFT's layers those groups do crowd each other. The assumption stands in for a real layer's defects and for reactions on top of it, so the groups' amounts can add up to more than a real face holds. One further run has a single group. Where a layer was calculated in two cells, and its lone fragment binds more strongly in the wider one than in the narrower, that gain is left out, as is any smaller repulsion. Once off its Al, the alane's amine is crowded with the precursor's residues, on its own layer's curve, but is raised by at most its binding."}, "checks_against_measurements": ["This model missed our pass mark against published processes (70% of each outcome right, and temperatures within 50 K, better than guessing their median and 75% in order). So did an earlier version, whose cases guided its changes. It ran at its own doses, on flat faces, and is fitted to no case, but wasn't built blind to any. Growth counted, self-limited or not, at any temperature that the paper tried, unless one foreign solid stayed favoured. The figures are rev-vdW-DF2's. Its new cases are too few for a pass. Of 6 processes that grew the metal, it grew it in 3, but all of those are just old cases with one more dose. In 6 that grew an oxide or a nitride, it grew no metal, but nothing else either. For 7 precursors, its temperatures of decomposition were a mean 219 K from the published ones (42% of the absolute temperature; +162 K with its sign), or 120 K (23%; +40 K) if their carbon can become graphite, against 85 K for guessing their median. Many of the published ones are only upper bounds, and one is disputed. On the old cases, which are no test of the changes, it grew the metal in 19 of the 24 that did (RPBE in 4, and rev-vdW-DF2 in 2 if every adsorbate crowds every other), and wrongly in 3 of the 11 that didn't. It was off by 78 K (16%; +58 K) in 18 lowest reported temperatures of growth, against 47 K for guessing, and by 267 K (50%; +255 K) in 8 of decomposition, or 126 K (24%; +37 K) with graphite, against 86 K. Temperatures outside 50 to 650 °C count as those ends, and without graphite 9 of the 15 precursors didn't decompose below 650 °C. Most of the processes that grew the metal burn the ligands of Ru, Rh or Ir, and none confirms the model's growth from a chloride, or of a silicide or an aluminide.", "The model also missed our pass mark on published processes for Co, Cu, Ni, Pt, W and four nitrides, with no silicide or aluminide among them. They were listed beforehand, but the model was then changed after runs on closely related cycles, and a few weren't calculated. In rev-vdW-DF2 it grew the metal in 13 of 15 that did (7 if every adsorbate crowds every other, and 4 in RPBE), though two of those were only a Cu precursor's own decomposition. The count stayed at 13 until more of nitrogen's steps were added, which made it 14, but that came after these results had been seen, so the gain is no test. It grew the metal in just 2 of 12 more that had been set aside as poorer tests. It grew a conducting nitride in 2 of 10 that did, and only from 450 °C. Of 28 that gave an oxide, another nitride or nothing, it wrongly grew the conductor in 11 (4 with that crowding), and nothing in 14. With O₂ or O₃ as the only co-reactant, all 12 processes of Co, Cu, Ni and W really gave oxides, but it gave the metal in 7. It was off by a mean 122 K (23% of the absolute temperature; +89 K with its sign) in 11 lowest reported temperatures of growth, most of all on the nitrides, against 79 K for guessing their median. In 11 temperatures of decomposition, many only bounds and none on Cu or Ni, it was off by 264 K (51%; +264 K), or 135 K (26%; +84 K) with graphite, against 66 K. Those figures count as 650 °C the 2 that didn't grow below that, and the 7 that didn't decompose (1 with graphite).", "Against the tabulated enthalpies of 26 whole reactions of 12 precursors (halides, carbonyls and RuO₄), for each molecule of precursor, the mean absolute error was 1.57 eV (47% of the mean size) in rev-vdW-DF2, 1.59 (47%) in r²SCAN+rVV10, 1.94 (57%) in optB88-vdW and 1.76 (52%) in RPBE. Every one was too far uphill in every method, so the methods' spread doesn't show this error. VASP repeated three of them in all but RPBE, and was a further 0.05 to 0.36 eV uphill (2% to 13% of the error). In rev-vdW-DF2, 93 differences between them of over 0.3 eV (5.1 on average) were 15% off, and 95% had the right sign. So rev-vdW-DF2 missed our pass mark (0.5 eV and 15%). For 3 that burn two precursors' ligands, the mean absolute error was 5.53 eV (8.9% of the mean size) in rev-vdW-DF2, 4.46 (7.1%) in r²SCAN+rVV10, 5.67 (9.1%) in optB88-vdW and 4.88 (7.8%) in RPBE. So rev-vdW-DF2 missed our pass mark (the same).", "Against 15 barriers of small molecules on Ru, Rh, Ir and NiAl, derived from measurements (three are those of functionals that match molecular beams, one of them RPBE), the mean absolute error was 0.41 eV (46% of the mean size) in rev-vdW-DF2, 0.50 (55%) in r²SCAN+rVV10, 0.35 (39%) in optB88-vdW and 0.16 (18%) in RPBE. On average rev-vdW-DF2 put the 7 from the gas 0.56 eV (77%) too low, the 5 splittings on the surface 0.29 eV (31%) too low and the 3 recombinations 0.28 eV (22%) too high. In rev-vdW-DF2, 29 differences between them of over 0.2 eV (0.87 on average) were 58% off, and 86% had the right sign. So rev-vdW-DF2 missed our pass mark (0.2 eV and 25%, with differences under 50% off and 85% right in sign). RPBE met it. Trends between faces are barely tested. No measured case had a halogen, a precursor or a large ligand, or was on Mo or a silicide.", "Against 9 binding energies of H, O and small molecules on Ru, Rh and Ir, derived from measurements, the mean absolute error was 0.33 eV (29% of the mean size) in rev-vdW-DF2, 0.49 (43%) in r²SCAN+rVV10, 0.33 (29%) in optB88-vdW and 0.29 (25%) in RPBE. In rev-vdW-DF2, all of them were too strong. RPBE's error is mostly that of NH₃ and two alkanes, which it binds too weakly or not at all. In rev-vdW-DF2, 7 differences between them of over 0.2 eV (0.61 on average) were 25% off, and 100% had the right sign. So rev-vdW-DF2 missed our pass mark (0.2 eV and 25%, with differences under 50% off and 85% right in sign). Trends between faces are barely tested. No measured case had a halogen, a precursor or a large ligand, or was on Mo or a compound."], "this_network": {"fragments": 111, "steps": {"with a saddle": 194, "with no saddle on their lowest proposed path": 3, "with an estimated top": 5, "dropped, since a fragment of theirs falls apart by itself": 1, "left out for want of a value": 1}, "layers": 20, "left_out": ["WHOF3* + H* → WOF3* + H2*"]}, "how_steps_are_given": "Each functional's list is the reaction energy and the barrier (electronic, in eV), and log10 of the rate constant per second at 200, 300 and 400 °C. All are for the bare face, and count from reactants that lie apart, so crowding changes them. A rate is the constant times each reactant's coverage, and a landing's is for one site at its dose's pressure. The bonds and the prefactor are rev-vdW-DF2's, and the prefactor goes with the electronic barrier at 300 °C. The lists of fastest steps rank only scissions, chosen transfers and desorption, and not additions or most other reverse steps, which may be faster.", "cycle": {"simulation": "rev-vdW-DF2's at 300 °C", "outcome": "the cycles deposit an excess of the co-reactant's metal, off the film's composition, with solid Al2O3 favoured; the co-reactant by itself, from the clean face, goes on depositing its own metal", "its last cycle's balance for each W atom, to two figures, without traces but with side reactions, which an endless supply of gas can make huge": "360000 AlH3(N(CH3)3)(g) + 63 WOF4(g) → 360000 Al(s) + W(s) + 31 WF6(g) + 32 WO2F2(g) + 6 AlF(g) + 360000 N(CH3)3(g) + 530000 H2(g)", "doubt": "For its gases to leave at 300 °C, the model's crowding has to weaken their binding: WO2F2's by at least 1.6 eV. On a real face they may stay, or react in another way.", "route": "One closed route along that cycle's net flows, for one unit of W. Others run beside it, so its net reaction needn't be the balance.", "net": {"reaction": "6 AlH3(N(CH3)3)(g) + 2 WOF4(g) → W(s) + WO2F2(g) + 6 AlF(g) + 6 N(CH3)3(g) + 9 H2(g)", "electronic energy, and free energy at 200, 300 and 400 °C with each gas at 1 bar, in eV": {"rev-vdW-DF2": [3.83, -5.71, -7.56, -9.41], "r²SCAN+rVV10": [6.55, -3.0, -4.85, -6.7], "optB88-vdW": [4.3, -5.25, -7.1, -8.95], "RPBE": [2.24, -7.3, -9.15, -11.0]}, "agreement": "The functionals agree on the sign at 300 °C, where they differ by up to 4.30 eV, or 60% of its mean size.", "by_other_methods": {"about": "Enthalpy at 298 K, partly from measurement. The gases and the solid's free atoms are in each method, in Gaussians, with rev-vdW-DF2's vibrations. The atoms condense by their elements' measured enthalpies of sublimation (CRC Handbook, 2000), and a compound forms from its elements in rev-vdW-DF2. It has no spin–orbit coupling, whose lowering of a heavy atom would put deposition further downhill. No rate or simulation uses it. Against the tabulated enthalpies of 12 reductions of gaseous halides and oxides by H₂, the mean absolute error was 0.46 eV (20% of the mean size) in ωB97M-V, 0.55 (23%) in ωB97M(2) and 0.35 (15%) in CCSD(T). So ωB97M-V missed our pass mark (0.5 eV and 15%). On the 26 reactions by which the slabs' methods were checked, the mean absolute error was 0.72 eV (21% of the mean size) in ωB97M-V, 0.85 (25%) in ωB97M(2) and 0.32 (9.4%) in CCSD(T). On the 3 that burn ligands, the mean absolute error was 1.68 eV (2.7% of the mean size) in ωB97M-V, 1.68 (2.7%) in ωB97M(2) and 0.32 (2.1%) in CCSD(T) (on the 1 that gave a value). No scored case had Rh or Ir.", "enthalpy_at_25_°C_eV": {"CCSD(T)": 3.81, "ωB97M-V": 3.42, "ωB97M(2)": 4.13}}}, "doses": [{"dose": "WOF4", "sum": "6 Al(s) + 2 WOF4(g) → W(s) + WO2F2(g) + 6 AlF*", "steps": [{"step": "WOF4(g) → WOF4*", "times": "2", "rev-vdW-DF2": [-2.87, 0.0, 3.7, 3.6, 3.6], "r²SCAN+rVV10": [-3.4, 0.0, 3.7, 3.6, 3.6], "optB88-vdW": [-2.9, 0.0, 3.7, 3.6, 3.6], "RPBE": [-1.44, 0.0, 3.7, 3.6, 3.6]}, {"step": "WOF4* → WOF3* + F*", "times": "2", "rev-vdW-DF2": [-0.76, 0.15, 11.4, 11.7, 11.9], "r²SCAN+rVV10": [-0.8, 0.19, 11.0, 11.4, 11.6], "optB88-vdW": [-0.76, 0.14, 11.5, 11.7, 11.9], "RPBE": [-0.79, 0.07, 12.3, 12.4, 12.5], "bonds_at_the_saddle": "W–F 2.90 Å", "log10_prefactor": 13.0}, {"step": "WOF3* → WOF2* + F*", "times": "2", "rev-vdW-DF2": [0.15, 0.78, 4.7, 6.2, 7.2], "r²SCAN+rVV10": [0.18, 0.82, 4.3, 5.8, 6.9], "optB88-vdW": [0.15, 0.77, 4.8, 6.2, 7.2], "RPBE": [0.14, 0.76, 5.0, 6.4, 7.4], "bonds_at_the_saddle": "W–F 2.53 Å", "log10_prefactor": 13.0}, {"step": "WOF2* → WOF* + F*", "rev-vdW-DF2": [-0.29, 0.16, 11.0, 11.3, 11.6], "r²SCAN+rVV10": [-0.29, 0.19, 10.7, 11.1, 11.3], "optB88-vdW": [-0.29, 0.16, 11.0, 11.4, 11.6], "RPBE": [-0.27, 0.1, 11.7, 11.9, 12.0], "bonds_at_the_saddle": "W–F 2.78 Å", "log10_prefactor": 12.8}, {"step": "WOF* → WF* + O*", "rev-vdW-DF2": [-0.12, 0.86, 4.2, 5.8, 6.9], "r²SCAN+rVV10": [-0.24, 0.78, 5.1, 6.5, 7.5], "optB88-vdW": [-0.08, 0.88, 4.0, 5.6, 6.8], "RPBE": [-0.06, 0.94, 3.4, 5.1, 6.3], "bonds_at_the_saddle": "W–O 3.12 Å", "log10_prefactor": 13.4}, {"step": "WOF2* + O* → WO2F2*", "rev-vdW-DF2": [0.53, 0.8, 4.1, 5.6, 6.6], "r²SCAN+rVV10": [0.55, 0.81, 4.0, 5.5, 6.5], "optB88-vdW": [0.56, 0.8, 4.1, 5.6, 6.6], "RPBE": [0.66, 0.78, 4.3, 5.8, 6.8], "bonds_at_the_saddle": "W–O 2.71 Å", "log10_prefactor": 12.6}, {"step": "WO2F2* → WO2F2(g)", "rev-vdW-DF2": [3.74, 3.74, -21.5, -14.7, -9.9], "r²SCAN+rVV10": [4.34, 4.34, -27.9, -20.0, -14.4], "optB88-vdW": [3.7, 3.7, -21.0, -14.3, -9.6], "RPBE": [2.24, 2.24, -5.5, -1.5, 1.3], "log10_prefactor": 18.2}, {"step": "WF* → W* + F*", "rev-vdW-DF2": [0.62, 0.96, 2.4, 4.1, 5.4], "r²SCAN+rVV10": [0.65, 1.06, 1.3, 3.2, 4.6], "optB88-vdW": [0.61, 0.93, 2.6, 4.4, 5.6], "RPBE": [0.86, 1.13, 0.5, 2.6, 4.1], "bonds_at_the_saddle": "W–F 3.23 Å", "log10_prefactor": 12.5}, {"step": "Al(s) → Al*", "times": "6", "reaction_energy_eV": {"rev-vdW-DF2": -0.61, "r²SCAN+rVV10": -0.64, "optB88-vdW": -0.65, "RPBE": -0.45}}, {"step": "Al* + F* → AlF*", "times": "6", "rev-vdW-DF2": [-0.79, 0.31, 9.4, 9.9, 10.3], "r²SCAN+rVV10": [-0.79, 0.44, 8.0, 8.9, 9.4], "optB88-vdW": [-0.81, 0.3, 9.5, 10.0, 10.4], "RPBE": [-1.05, 0.25, 10.0, 10.5, 10.8], "bonds_at_the_saddle": "Al–F 2.63 Å", "log10_prefactor": 12.7}, {"step": "W* → W(s)", "reaction_energy_eV": {"rev-vdW-DF2": -1.3, "r²SCAN+rVV10": -1.36, "optB88-vdW": -1.22, "RPBE": -1.2}}]}, {"dose": "AlH3(N(CH3)3)", "sum": "6 AlH3(N(CH3)3)(g) + 6 AlF* → 6 Al(s) + 6 AlF(g) + 6 N(CH3)3(g) + 9 H2(g)", "steps": [{"step": "AlH3(N(CH3)3)(g) → AlH3(N(CH3)3)*", "times": "6", "rev-vdW-DF2": [-3.84, 0.0, 4.9, 4.9, 4.9], "r²SCAN+rVV10": [-4.42, 0.0, 4.9, 4.9, 4.9], "optB88-vdW": [-3.68, 0.0, 4.9, 4.9, 4.9], "RPBE": [-2.93, 0.0, 4.9, 4.9, 4.9]}, {"step": "AlH3(N(CH3)3)* → AlH2(N(CH3)3)* + H*, with no saddle by assumption", "times": "6", "note": "Many starts of AlH3(N(CH3)3)* fell apart as they relaxed on the learned potential PET-MAD, so the simulation lets it split and rejoin with no saddle, beside any path that has one. DFT didn't test that.", "reaction_energy_eV": {"rev-vdW-DF2": -0.12, "r²SCAN+rVV10": -0.17, "optB88-vdW": -0.09, "RPBE": -0.15}}, {"step": "AlH2(N(CH3)3)* → AlH(N(CH3)3)* + H*", "times": "6", "rev-vdW-DF2": [-0.17, 0.11, 12.5, 12.7, 12.8], "r²SCAN+rVV10": [-0.25, 0.09, 12.8, 12.9, 13.0], "optB88-vdW": [-0.13, 0.15, 12.2, 12.4, 12.6], "RPBE": [-0.22, 0.11, 12.6, 12.7, 12.9], "bonds_at_the_saddle": "Al–H 1.97 Å", "log10_prefactor": 13.7}, {"step": "AlH(N(CH3)3)* → Al(N(CH3)3)* + H*", "times": "6", "rev-vdW-DF2": [-0.19, 0.1, 12.6, 12.7, 12.8], "r²SCAN+rVV10": [-0.26, 0.09, 12.7, 12.8, 12.9], "optB88-vdW": [-0.15, 0.12, 12.4, 12.5, 12.7], "RPBE": [-0.22, 0.12, 12.4, 12.6, 12.7], "bonds_at_the_saddle": "Al–H 2.13 Å", "log10_prefactor": 13.6}, {"step": "Al(N(CH3)3)* → Al* + N(CH3)3*", "times": "6", "rev-vdW-DF2": [0.31, 1.0, 3.0, 4.8, 6.0], "r²SCAN+rVV10": [0.4, 1.18, 1.1, 3.2, 4.7], "optB88-vdW": [0.3, 0.98, 3.3, 5.0, 6.2], "RPBE": [0.8, 1.14, 1.5, 3.6, 5.0], "bonds_at_the_saddle": "Al–N 3.17 Å", "log10_prefactor": 13.6}, {"step": "N(CH3)3* → N(CH3)3(g)", "times": "6", "rev-vdW-DF2": [1.23, 1.23, 4.6, 6.7, 8.1], "r²SCAN+rVV10": [1.43, 1.43, 2.5, 5.0, 6.7], "optB88-vdW": [1.28, 1.28, 4.1, 6.3, 7.8], "RPBE": [0.17, 0.17, 13.0, 13.1, 13.1], "log10_prefactor": 17.5}, {"step": "AlF* → AlF(g)", "times": "6", "rev-vdW-DF2": [2.65, 2.65, -11.8, -7.1, -3.8], "r²SCAN+rVV10": [3.21, 3.21, -17.8, -12.1, -8.0], "optB88-vdW": [2.57, 2.57, -11.0, -6.4, -3.2], "RPBE": [2.41, 2.41, -9.3, -5.0, -2.0], "log10_prefactor": 16.2}, {"step": "2 H* → H2*", "times": "9", "rev-vdW-DF2": [1.03, 1.07, 2.5, 4.6, 6.0], "r²SCAN+rVV10": [1.21, 1.23, 0.6, 3.0, 4.8], "optB88-vdW": [1.0, 1.05, 2.8, 4.7, 6.1], "RPBE": [1.01, 1.06, 2.7, 4.7, 6.1], "bonds_at_the_saddle": "H–H 1.05 Å", "log10_prefactor": 14.0}, {"step": "H2* → H2(g)", "times": "9", "rev-vdW-DF2": [0.43, 0.43, 10.3, 11.0, 11.5], "r²SCAN+rVV10": [0.58, 0.58, 8.8, 9.7, 10.4], "optB88-vdW": [0.37, 0.37, 11.0, 11.5, 11.9], "RPBE": [0.25, 0.25, 12.2, 12.6, 12.8], "log10_prefactor": 14.8}, {"step": "Al* → Al(s)", "times": "6", "reaction_energy_eV": {"rev-vdW-DF2": 0.61, "r²SCAN+rVV10": 0.64, "optB88-vdW": 0.65, "RPBE": 0.45}}]}]}, "competing_reactions": {"fastest_steps_of_each_reactant_and_ligand": {"WOF4*": [{"step": "WOF4* + Al* → WOF3* + AlF*", "note": "Its top isn't a converged saddle, but is held where a learned potential's was.", "rev-vdW-DF2": [-1.55, 0.03, 12.8, 12.8, 12.9], "r²SCAN+rVV10": [-1.58, 0.05, 12.6, 12.6, 12.7], "optB88-vdW": [-1.57, 0.01, 13.0, 13.0, 13.0], "RPBE": [-1.84, 0.25, 10.4, 10.9, 11.2], "log10_prefactor": 13.0}, {"step": "WOF4* → WOF3* + F*", "values": "as above"}, {"step": "WOF4* → WF4* + O*", "rev-vdW-DF2": [-0.96, 0.14, 11.0, 11.2, 11.4], "r²SCAN+rVV10": [-1.1, 0.08, 11.6, 11.7, 11.8], "optB88-vdW": [-0.94, 0.15, 10.8, 11.1, 11.3], "RPBE": [-0.91, 0.2, 10.4, 10.7, 11.0], "bonds_at_the_saddle": "W–O 2.47 Å", "log10_prefactor": 12.5}, {"step": "WOF4* → WOF4(g)", "rev-vdW-DF2": [2.87, 2.87, -12.5, -7.3, -3.7], "r²SCAN+rVV10": [3.4, 3.4, -18.1, -12.0, -7.7], "optB88-vdW": [2.9, 2.9, -12.8, -7.6, -3.9], "RPBE": [1.44, 1.44, 2.7, 5.2, 7.0], "log10_prefactor": 17.9}], "AlH3(N(CH3)3)*": [{"step": "AlH3(N(CH3)3)* → AlH2(N(CH3)3)* + H*", "rev-vdW-DF2": [-0.12, 0.09, 12.4, 12.6, 12.7], "r²SCAN+rVV10": [-0.17, 0.09, 12.5, 12.6, 12.7], "optB88-vdW": [-0.09, 0.11, 12.2, 12.4, 12.5], "RPBE": [-0.15, 0.1, 12.3, 12.5, 12.6], "bonds_at_the_saddle": "Al–H 2.06 Å", "log10_prefactor": 13.4}, {"step": "AlH3(N(CH3)3)* → AlH3* + N(CH3)3*", "rev-vdW-DF2": [0.52, 1.43, -1.2, 1.3, 3.1], "r²SCAN+rVV10": [0.62, 1.56, -2.6, 0.2, 2.1], "optB88-vdW": [0.48, 1.43, -1.2, 1.3, 3.1], "RPBE": [0.79, 1.56, -2.5, 0.2, 2.1], "bonds_at_the_saddle": "Al–N 3.14 Å", "log10_prefactor": 13.9}, {"step": "AlH3(N(CH3)3)* → AlH3(N(CH3)3)(g)", "rev-vdW-DF2": [3.84, 3.84, -22.2, -15.3, -10.5], "r²SCAN+rVV10": [4.42, 4.42, -28.4, -20.4, -14.8], "optB88-vdW": [3.68, 3.68, -20.6, -14.0, -9.3], "RPBE": [2.93, 2.93, -12.6, -7.3, -3.7], "log10_prefactor": 18.4}], "N(CH3)3*": [{"step": "N(CH3)3* → CH3N(CH2)CH3* + H*", "rev-vdW-DF2": [-0.84, 0.56, 8.0, 8.8, 9.4], "r²SCAN+rVV10": [-1.06, 0.55, 8.1, 8.9, 9.4], "optB88-vdW": [-0.69, 0.66, 7.0, 8.0, 8.6], "RPBE": [-0.64, 0.7, 6.5, 7.6, 8.3], "bonds_at_the_saddle": "C–H 1.47 Å", "log10_prefactor": 13.7}, {"step": "N(CH3)3* → N(CH3)3(g)", "values": "as above"}, {"step": "N(CH3)3* + O* → CH3N(CH2)CH3* + OH*", "rev-vdW-DF2": [0.44, 1.4, -1.2, 1.2, 2.8], "r²SCAN+rVV10": [0.35, 1.47, -1.9, 0.6, 2.4], "optB88-vdW": [0.57, 1.49, -2.1, 0.4, 2.2], "RPBE": [0.65, 1.57, -3.0, -0.3, 1.6], "bonds_at_the_saddle": "C–H 1.50 Å, H–O 1.17 Å", "log10_prefactor": 13.5}]}, "the_precursor_alone": {"about": "One dose and purge of the precursor on the clean face at 400 °C, in rev-vdW-DF2's simulation.", "gases_given_off_less_taken_up_per_nm2": {"WOF4(g)": -49, "WF6(g)": 26, "WO2F2(g)": 18, "WF5(g)": 0.071}, "left_on_each_nm2": {"O*": 13, "F*": 0.09}, "doubt": "For its gases to leave at 400 °C, the model's crowding has to weaken their binding: WO2F2's by at least 1.2 eV. On a real face they may stay, or react in another way.", "one_of_its_routes": "WOF4(g) → 1/2 WF6(g) + 1/2 WO2F2(g)", "steps": [{"step": "WOF4(g) → WOF4*", "values": "as above"}, {"step": "WOF4* → WF4* + O*", "times": "1/2", "values": "as above"}, {"step": "WOF4* → WOF3* + F*", "times": "1/2", "values": "as above"}, {"step": "WOF3* → WOF2* + F*", "times": "1/2", "values": "as above"}, {"step": "WF4* + F* → WF5*", "times": "1/2", "rev-vdW-DF2": [0.54, 0.82, 2.9, 4.5, 5.5], "r²SCAN+rVV10": [0.55, 0.82, 2.9, 4.5, 5.5], "optB88-vdW": [0.55, 0.83, 2.9, 4.4, 5.5], "RPBE": [0.55, 0.9, 2.1, 3.8, 5.0], "bonds_at_the_saddle": "W–F 2.09 Å", "log10_prefactor": 11.7}, {"step": "WF5* + F* → WF6*", "times": "1/2", "rev-vdW-DF2": [1.99, 1.99, -7.1, -3.3, -0.6], "r²SCAN+rVV10": [2.14, 2.14, -8.7, -4.6, -1.7], "optB88-vdW": [1.86, 1.86, -5.7, -2.1, 0.4], "RPBE": [1.49, 1.49, -2.4, 0.1, 1.9], "bonds_at_the_saddle": "W–F 2.18 Å", "log10_prefactor": 14.2}, {"step": "WF6* → WF6(g)", "times": "1/2", "rev-vdW-DF2": [1.14, 1.14, 3.7, 5.6, 7.0], "r²SCAN+rVV10": [1.62, 1.62, -1.5, 1.4, 3.4], "optB88-vdW": [1.32, 1.32, 1.8, 4.1, 5.7], "RPBE": [0.17, 0.17, 13.0, 13.1, 13.1], "log10_prefactor": 15.7}, {"step": "WOF2* + O* → WO2F2*", "times": "1/2", "values": "as above"}, {"step": "WO2F2* → WO2F2(g)", "times": "1/2", "values": "as above"}]}, "by_thermodynamics": {"about": "Each reactant's most favourable overall reaction by itself or with the film, whatever its rate, among the calculated solids and this network's gases, by rev-vdW-DF2's free energy at 300 °C.", "WOF4": "none", "AlH3(N(CH3)3)": {"reaction": "3 W(s) + AlH3(N(CH3)3)(g) → AlN(s) + 3 WC(s) + 6 H2(g)", "electronic energy, and free energy at 200, 300 and 400 °C with each gas at 1 bar, in eV": {"rev-vdW-DF2": [-3.21, -6.76, -7.28, -7.81], "r²SCAN+rVV10": [-3.03, -6.58, -7.1, -7.63], "optB88-vdW": [-3.17, -6.72, -7.24, -7.77], "RPBE": [-1.87, -5.41, -5.94, -6.47]}, "agreement": "The functionals agree on the sign at 300 °C, where they differ by up to 1.34 eV, or 19% of its mean size."}}, "decomposition_in_the_gas": {"method": "Single points in Gaussian bases in our DFT code, on PBE0-D3(BJ) structures, for the single steps that a search with the learned potential OrbMol-v2 found likeliest. Saddles have transition-state theory's rates, and bonds that break without one a ceiling, from rejoining at every collision. The rates are for 10 Pa of the vapour in 100 Pa of N2, and are forward ones alone, so less is lost where the products rejoin. Surfaces, chains and routes of several steps aren't counted, and can be far faster. Against 5 measured rates of silanes' and aluminium alkyls' eliminations at high pressure, the rates were off by a mean factor of 18.1 in ωB97M-V, 19.8 in PBE0-D3(BJ) and 86.0 in r²SCAN-D4. As free-energy barriers, in ωB97M-V, 8 differences between them of over 0.2 eV (0.68 on average) were 29% off, and 100% had the right sign. So ωB97M-V missed our pass mark (tenfold, with differences under 50% off and 85% right in sign). No transition metal's rate was checked, nor the slowing at low pressure. These rates aren't in the simulation.", "WOF4": {"fastest_at_400_°C": "WOF4 → WOF3 + F", "log10 of a ceiling on the calculated channels' forward rate per second at 200, 300 and 400 °C": {"ωB97M-V": [-39.7, -29.6, -22.5], "PBE0-D3(BJ)": [-39.5, -29.4, -22.4], "r²SCAN-D4": [-42.5, -31.9, -24.5], "ωB97M(2)": [-40.7, -30.4, -23.2], "CCSD(T)": [-40.8, -30.5, -23.3]}}, "AlH3(N(CH3)3)": {"fastest_at_400_°C": "AlH3(N(CH3)3) → AlH3 + N(CH3)3", "log10 of a ceiling on the calculated channels' forward rate per second at 200, 300 and 400 °C": {"ωB97M-V": [2.3, 4.2, 5.3], "PBE0-D3(BJ)": [2.3, 4.2, 5.3], "r²SCAN-D4": [2.0, 4.1, 5.2], "ωB97M(2)": [2.2, 4.2, 5.3], "CCSD(T)": [2.1, 4.1, 5.3]}}}}, "simulated_growth": {"about": "Simulated every 25 °C. Growth is the metal's atoms a nm² in the last cycle, and counts from 0.15. It's unlimited, as in chemical vapour deposition, if it's over 30 or if a dose of the precursor by itself still deposits over a quarter as much after 200 to 1,900 s of it, on the shared steps, which lack any traps or routes that this cycle's add. That deposit may then still be changing, by tenfold or more. What one reactant deposits otherwise is named at about that share, and etching is a net loss of the metal. Such rates assume an endless supply of gas. Self-limited growth needn't be saturated, since the cycle may clear the residues that stop a reactant by itself. A window is where growth is self-limited, the metal's share of the deposit is within 9 at.% of the film's, the precursor doesn't go on depositing with its residues, and no foreign solid is named. One is named only if it's favoured at the end of every dose (in unlimited growth, of the precursor's), among the elements and the incomplete set of compounds, nearly all binary, that were calculated. The face also has to hold over one atom a nm² of each of its foreign elements, even if only in whole ligands, so a solid may be favoured within a window too. Of several, the one that gains most for each of its atoms is named, though another may be more stable. Where the cycles swing, and no solid passes that test in all of them, one that passes it in over half of them is named. All four functionals put every checked deposition from a halide, a carbonyl or RuO4 too far uphill, by about half of its enthalpy's mean size, so a lack of growth, or etching, may be false even where they agree.", "doubt": "AlF or AlF3 or WO2F2 leaves as fast as its vapour pressure in the model allows at 275 to 400 °C in rev-vdW-DF2; 200 to 250, 425 to 500, 550 and 625 °C in r²SCAN+rVV10; 175 to 200, 250 to 375 and 425 to 525 °C in optB88-vdW; 175 to 250 °C in RPBE. That rate is an upper bound, and the pressure can be several powers of ten off, so any etching, onset or end of growth there is unsure. At 375 to 400 °C in rev-vdW-DF2; 375 °C in optB88-vdW the cycles don't settle, but swing, and their mean is given. Such swings need the model's uniform layer, and may not be real. Near or below the simulated amounts of O*, DFT's layers rebuild the face or react, so their saturation is unsure, and a real face may go on reacting. Whether rev-vdW-DF2 has a window rests on which adsorbates are assumed to crowd each other.", "rev-vdW-DF2": {"outcomes": {"50 °C": "no growth of W, with solid Al2O3 favoured; the co-reactant by itself, from the clean face, goes on depositing its own metal", "75 °C": "the cycles deposit an excess of the co-reactant's metal, with solid C favoured; the co-reactant by itself, from the clean face, goes on depositing its own metal", "100 to 250 °C": "no growth of W, with solid Al2O3 favoured; the co-reactant by itself, from the clean face, goes on depositing its own metal", "275 °C": "the cycles deposit an excess of the co-reactant's metal, with solid Al2O3 favoured; the co-reactant by itself, from the clean face, goes on depositing its own metal", "300 to 350 °C": "the cycles deposit an excess of the co-reactant's metal, off the film's composition, with solid Al2O3 favoured; the co-reactant by itself, from the clean face, goes on depositing its own metal", "375 to 400 °C": "the cycles deposit an excess of the co-reactant's metal, off the film's composition, with solid WC favoured; the co-reactant by itself, from the clean face, goes on depositing its own metal", "425 to 500 °C": "the cycles deposit an excess of the co-reactant's metal, off the film's composition, with solid Al2O3 favoured; the co-reactant by itself, from the clean face, goes on depositing its own metal", "525 to 625 °C": "the cycles deposit an excess of the co-reactant's metal, off the film's composition, with solid WC favoured; the co-reactant by itself, from the clean face, goes on depositing its own metal", "650 °C": "the cycles deposit an excess of the co-reactant's metal, off the film's composition; the co-reactant by itself, from the clean face, goes on depositing its own metal"}, "°C": [100, 150, 200, 250, 300, 350, 400], "W in a cycle": [0, 0.0086, 0, 0, 0.23, 3.3, 5.7], "Al in a cycle": [0, 0, 0, -0.03, 83000, 6500000, 11000000], "W from the precursor alone": [0, 0.013, 0.026, 0, 0, 0, 0], "atoms from AlH3(N(CH3)3) alone, in one dose after a long exposure of the clean face": [31, 1400, 23000, 180000, 1300000, 8500000, 11000000], "where_the_layer_swings_from_cycle_to_cycle_so_that_the_last_ones'_mean_is_given": "375 to 400 and 500 to 550 °C", "at_250_°C_where_the_cycles_give_no_growth": {"left_on_each_nm2": {"AlF*": 14, "Al*": 14, "O*": 11, "C2*": 0.76}, "most_limiting_step": "AlF* → AlF(g), in the dose and purge of AlH3(N(CH3)3). Its barrier on the bare face is 2.65 eV. Made ten times faster both ways, it raises the growth a few cycles later from 0.0049 to 0.067, the most of 3 tried that pile up no residue. Over the last 20 of 200 more cycles the mean growth is 0.075 with that haste, and 0.0049 without. The gas's vapour pressure may be what limits it."}}, "r²SCAN+rVV10": {"outcomes": {"50 to 75 °C": "no growth of W, with solid AlF3 favoured", "100 °C": "no growth of W, with solid Al2O3 favoured; the co-reactant by itself, from the clean face, goes on depositing its own metal", "125 °C": "the cycles deposit an excess of the co-reactant's metal, with solid C favoured; the co-reactant by itself, from the clean face, goes on depositing its own metal", "150 to 425 °C": "no growth of W, with solid Al2O3 favoured; the co-reactant by itself, from the clean face, goes on depositing its own metal", "450 °C": "the cycles deposit an excess of the co-reactant's metal, with solid Al2O3 favoured; the co-reactant by itself, from the clean face, goes on depositing its own metal", "475 to 600 °C": "the cycles deposit an excess of the co-reactant's metal, off the film's composition, with solid Al2O3 favoured; the co-reactant by itself, from the clean face, goes on depositing its own metal", "625 to 650 °C": "the cycles deposit an excess of the co-reactant's metal, off the film's composition, with solid WC favoured; the co-reactant by itself, from the clean face, goes on depositing its own metal"}, "°C": [100, 150, 200, 250, 300, 350, 400], "W in a cycle": [0, 0.012, 0, 0, 0, 0, 0], "Al in a cycle": [0.4, -0.02, 0, 0, 0, 0, -0.028], "W from the precursor alone": [0, 0, 0.024, 0.0093, 0, 0, 0], "atoms from AlH3(N(CH3)3) alone, in one dose after a long exposure of the clean face": [0.28, 8.5, 300, 4400, 35000, 260000, 1600000], "still_changing_in_the_last_cycle": "175 °C", "earlier_cycles_that_did_grow_where_the_last_doesn't,_if_ten_or_more": {"200 °C": 15}, "where_the_layer_swings_from_cycle_to_cycle_so_that_the_last_ones'_mean_is_given": "625 to 650 °C", "at_400_°C_where_the_cycles_give_no_growth": {"left_on_each_nm2": {"AlF*": 14, "Al*": 14, "O*": 14, "F*": 0.089}}}, "optB88-vdW": {"outcomes": {"50 °C": "no growth of W, with solid Al2O3 favoured; the co-reactant by itself, from the clean face, goes on depositing its own metal", "75 °C": "the cycles deposit an excess of the co-reactant's metal, with solid C favoured; the co-reactant by itself, from the clean face, goes on depositing its own metal", "100 to 250 °C": "no growth of W, with solid Al2O3 favoured; the co-reactant by itself, from the clean face, goes on depositing its own metal", "275 °C": "the cycles deposit an excess of the co-reactant's metal, with solid Al2O3 favoured; the co-reactant by itself, from the clean face, goes on depositing its own metal", "300 to 325 °C": "the cycles deposit an excess of the co-reactant's metal, off the film's composition, with solid Al2O3 favoured; the co-reactant by itself, from the clean face, goes on depositing its own metal", "350 to 375 °C": "the cycles deposit an excess of the co-reactant's metal, off the film's composition, with solid WC favoured; the co-reactant by itself, from the clean face, goes on depositing its own metal", "400 to 475 °C": "the cycles deposit an excess of the co-reactant's metal, off the film's composition, with solid Al2O3 favoured; the co-reactant by itself, from the clean face, goes on depositing its own metal", "500 °C": "the cycles deposit an excess of the co-reactant's metal, off the film's composition, with solid C favoured; the co-reactant by itself, from the clean face, goes on depositing its own metal", "525 °C": "the cycles deposit an excess of the co-reactant's metal, off the film's composition, with solid WC favoured; the co-reactant by itself, from the clean face, goes on depositing its own metal", "550 to 575 °C": "the cycles deposit an excess of the co-reactant's metal, off the film's composition, with solid C favoured; the co-reactant by itself, from the clean face, goes on depositing its own metal", "600 °C": "the cycles deposit an excess of the co-reactant's metal, off the film's composition, with solid WC favoured; the co-reactant by itself, from the clean face, goes on depositing its own metal", "625 to 650 °C": "the cycles deposit an excess of the co-reactant's metal, off the film's composition; the co-reactant by itself, from the clean face, goes on depositing its own metal"}, "°C": [100, 150, 200, 250, 300, 350, 400], "W in a cycle": [0.014, 0.0059, 0, 0.0086, 0.41, 3.5, 3.1], "Al in a cycle": [-0.021, 0, 0, -0.052, 250000, 9800000, 11000000], "W from the precursor alone": [0, 0.0091, 0.025, 0, 0, 0, 0], "atoms from AlH3(N(CH3)3) alone, in one dose after a long exposure of the clean face": [63, 2600, 41000, 280000, 1900000, 11000000, 11000000], "still_changing_in_the_last_cycle": "175 and 350 °C", "where_the_layer_swings_from_cycle_to_cycle_so_that_the_last_ones'_mean_is_given": "375 and 500 to 525 °C", "at_250_°C_where_the_cycles_give_no_growth": {"left_on_each_nm2": {"AlF*": 14, "Al*": 14, "O*": 12, "C2*": 0.61}, "most_limiting_step": "AlF* → AlF(g), in the dose and purge of AlH3(N(CH3)3). Its barrier on the bare face is 2.57 eV. Made ten times faster both ways, it raises the growth a few cycles later from 0.0086 to 0.079, the most of 5 tried that pile up no residue. Over the last 20 of 200 more cycles the mean growth is 0.085 with that haste, and 0.0086 without. The gas's vapour pressure may be what limits it."}}, "RPBE": {"outcomes": {"50 to 75 °C": "no growth of W, with solid AlF3 favoured", "100 °C": "no growth of W, with solid Al2O3 favoured; the co-reactant by itself, from the clean face, goes on depositing its own metal", "125 °C": "the cycles deposit an excess of the co-reactant's metal, with solid Al2O3 favoured; the co-reactant by itself, from the clean face, goes on depositing its own metal", "150 °C": "no growth of W, with solid AlF3 favoured; the co-reactant by itself, from the clean face, goes on depositing its own metal", "175 °C": "no growth of W, with solid Al2O3 favoured; the co-reactant by itself, from the clean face, goes on depositing its own metal", "200 to 550 °C": "the cycles deposit an excess of the co-reactant's metal, off the film's composition, with solid Al2O3 favoured; the co-reactant by itself, from the clean face, goes on depositing its own metal", "575 °C": "the cycles deposit an excess of the co-reactant's metal, off the film's composition; the co-reactant by itself, from the clean face, goes on depositing its own metal", "600 to 650 °C": "etching; the co-reactant by itself, from the clean face, goes on depositing its own metal"}, "°C": [100, 150, 200, 250, 300, 350, 400], "W in a cycle": [0.011, 0.0089, 0.36, 6.2, 8.9, 9.7, 3.1], "Al in a cycle": [0.83, -0.014, 52, 14000, 120000, 730000, 3300000], "W from the precursor alone": [0, 0.025, 0.019, 0, 0, -0.017, -0.23], "atoms from AlH3(N(CH3)3) alone, in one dose after a long exposure of the clean face": [1.0, 51, 1200, 14000, 110000, 730000, 3300000], "still_changing_in_the_last_cycle": "100 °C", "where_the_layer_swings_from_cycle_to_cycle_so_that_the_last_ones'_mean_is_given": "175 °C", "at_175_°C_where_the_cycles_give_no_growth": {"left_on_each_nm2": {"Al*": 14, "AlF*": 14, "O*": 9.2, "WOF*": 0.38}}}, "rev-vdW-DF2, if every adsorbate crowds every other": {"50 to 100 °C": "no growth of W", "125 to 150 °C": "no growth of W, with solid AlF3 favoured", "175 °C": "self-limited growth, with solid AlF3 favoured", "200 to 225 °C": "self-limited growth", "250 to 275 °C": "no growth of W, with solid AlF3 favoured", "300 to 325 °C": "self-limited growth, with solid AlF3 favoured", "350 to 375 °C": "self-limited growth", "400 to 450 °C": "self-limited growth, with solid Al2O3 favoured", "475 to 575 °C": "self-limited growth", "600 to 650 °C": "growth; the co-reactant by itself, from the clean face, goes on depositing its own metal"}, "rev-vdW-DF2, if a metal atom can join or leave the film with one halogen, as at a kink": {"50 to 275 °C": "no growth of W, with solid Al2O3 favoured; the co-reactant by itself, from the clean face, goes on depositing its own metal", "300 to 350 °C": "the cycles deposit an excess of the co-reactant's metal, off the film's composition, with solid Al2O3 favoured; the co-reactant by itself, from the clean face, goes on depositing its own metal", "375 to 400 °C": "the cycles deposit an excess of the co-reactant's metal, off the film's composition, with solid WC favoured; the co-reactant by itself, from the clean face, goes on depositing its own metal", "425 to 525 °C": "the cycles deposit an excess of the co-reactant's metal, off the film's composition, with solid Al2O3 favoured; the co-reactant by itself, from the clean face, goes on depositing its own metal", "550 to 600 °C": "the cycles deposit an excess of the co-reactant's metal, off the film's composition, with solid WC favoured; the co-reactant by itself, from the clean face, goes on depositing its own metal", "625 to 650 °C": "the cycles deposit an excess of the co-reactant's metal, off the film's composition; the co-reactant by itself, from the clean face, goes on depositing its own metal"}}, "one_simulated_cycle": {"about": "Cycle 100 of rev-vdW-DF2's simulation at 300 °C, on each nm². Only the largest amounts are given.", "doses": [{"dose": "WOF4", "gases_given_off_less_taken_up": {"WOF4(g)": -15, "WO2F2(g)": 7.4, "WF6(g)": 7.2, "AlF(g)": 0.49, "AlHF2(g)": 0.0054}, "left_after_its_purge": {"Al*": 14, "AlF*": 14, "O*": 13}}, {"dose": "AlH3(N(CH3)3)", "gases_given_off_less_taken_up": {"H2(g)": 120000, "AlH3(N(CH3)3)(g)": -83000, "N(CH3)3(g)": 83000, "AlF(g)": 0.91}, "left_after_its_purge": {"Al*": 14, "AlF*": 13, "O*": 12, "AlO*": 0.37}}]}, "simulated_window_up_to_400_°C": {"rev-vdW-DF2": "none", "r²SCAN+rVV10": "none", "optB88-vdW": "none", "RPBE": "none", "agreement": "No functional has one.", "rev-vdW-DF2, if every adsorbate crowds every other": "200 to 225 and 350 to 375 °C", "rev-vdW-DF2, if the steps whose tops weren't found have no barrier": "none", "rev-vdW-DF2, if a metal atom can join or leave the film with one halogen, as at a kink": "none"}}